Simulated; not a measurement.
{"formula": "Ba2OSe", "space_group": "P4/nmm", "property": "large polarons", "method": {"name": "r²SCAN+rVV10, by Fröhlich's model and Feynman's solution of it, from the band masses, the Born charges and the vibrations at Γ, with the response to a field in r²SCAN", "program": "dft", "known_error": "In our tests on six simple semiconductors and halides, the electrons' coupling lay within 20% of the value that follows from measurements in five (listed by Devreese, arXiv:cond-mat/0004497) and was half of it in CuCl (whose measured phonon we took from memory), and holes, edges of d or f bands and compounds of Pb, Bi or Po weren't tested."}, "notes": ["Spin–orbit coupling is left out. Where an edge is made of the levels of Se, other than s levels, it can change that carrier's mass severalfold, and the other values change with the mass.", "Masses are in electron masses, at the polar phonons' energy from each band edge, and α is the Fröhlich coupling. The model leaves out short-range forces, which can trap a carrier whatever its α.", "Here k is in the reciprocal vectors of the cell that is given.", "The remaining notes are on the crystal's structure and ground state.", "The gap in r²SCAN+rVV10 is typically 20 to 30% too narrow, by our tests."], "structure": {"origin_choice": 2, "cell": {"a": 4.903, "c": 9.677}, "sites": [["Ba", "2a", 0.75, 0.25, 0], ["Ba", "2c", 0.25, 0.25, 0.3445], ["O", "2c", 0.25, 0.25, 0.0948], ["Se", "2c", 0.25, 0.25, 0.6996]], "relaxed_in": "r²SCAN+rVV10", "starting_structure": "a calculated one from the Alexandria database"}, "values": {"electron_frohlich_coupling": 2.59, "electron_polaron_binding_meV": 78, "electron_polaron_mass_m_e": 0.8, "hole_frohlich_coupling": 5.41, "hole_polaron_binding_meV": 171, "hole_polaron_mass_m_e": null, "mean_longitudinal_polar_phonon_meV": 29}, "ground_state": {"method": "r²SCAN+rVV10", "program": "dft", "energy_above_hull_meV_per_atom": 29, "magnetic_order": "none"}, "notes_on_the_results": {"notes": ["ε∞ is 4.51 and ε₀ is 18.4, and 1/ε∞ − 1/ε₀, as a mean over directions, is 0.166. The longitudinal polar modes that screen most lie between 14 and 54 meV. One mean stands for them only roughly.", "Electrons, at Γ: the conductivity mass is 0.45, and α uses ⟨√m⟩² = 0.48. Summed over the polar modes, α is 2.59, and with a mean phonon of 29 meV the length √(ħ/2mω) is 16.5 Å. The polaron is bound by 77.8 meV, and its mass is 0.80.", "Holes, at a point near k = (0.17, 0, 0): the conductivity mass is 1.2, and α uses ⟨√m⟩² = 2.1. Summed over the polar modes, α is 5.41, and with a mean phonon of 29 meV the length √(ħ/2mω) is 8.0 Å. The polaron is bound by 171 meV, and its mass is 81. With the band's anisotropy, the coupling is taken to add to the polaron's mass as α = 9.05 would in a round band. By direction and band, the masses run from about 0.43 to 8.0 or more, so one mass stands for them only roughly. The polaron's mass counts as no value, since at so strong a coupling it rises steeply with any error in α, and the carrier may trap itself. At Γ the valence bands are within 0.03 eV of this edge, which a parabola with that conductivity mass wouldn't be, so the holes' values are rough."]}, "run_times": {"this_property": ["r²SCAN+rVV10 finite-difference Γ-point phonons with their ground state (8 atoms, 64 k-points): 55 s on 16 vCPUs (Intel Xeon).", "r²SCAN DFPT permittivity and Born charges with their ground state (8 atoms, 64 k-points, further k-points of its own for the field's response): 23 s on 4 vCPUs (AMD EPYC).", "r²SCAN+rVV10 single point with band energies, 3 runs (8 atoms, 75 k-points): from 8 s (bands at 1 k-point) to 17 s (bands at 49 k-points) on 4 vCPUs (Intel Xeon), summing to 33 s.", "r²SCAN+rVV10 single point with band energies (8 atoms, 75 k-points, bands at 99 k-points): 8 s on 16 vCPUs (Intel Xeon).", "Together these used 21 vCPU-minutes."]}}